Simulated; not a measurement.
{"material": "amorphous W₆₈Co₁₂Si₁₂Zr₈", "nominal_atomic_percent": {"Co": 12.0, "Si": 12.0, "W": 68.0, "Zr": 8.0}, "how_its_cells_were_made": "The learned potential PET-OMat-S 1.0 cooled 6 melts of about 100 atoms (starting temperature 3100 to 3600 K) at 34 to 40 K/ps, with its pressure corrected to DFT's, to 45% of their starting temperature, and then to 300 K in a few ps. VASP, in r²SCAN at one k-point, with collinear spin from a ferromagnetic start, then relaxed each glass's atoms and volume at 0 K. So fast a quench leaves more disorder than a real glass has, and the composition may really crystallise or unmix.", "cell": "Number 4 of 6. One cell's values scatter about the glass's.", "atoms_in_the_cell": {"Co": 12, "Si": 12, "W": 68, "Zr": 8}, "structure": {"method": "A learned potential's quench, relaxed in r²SCAN by VASP.", "cubic_cell_side_angstrom": 11.594, "positions_angstrom": {"Co": [[6.39, 4.43, 2.02], [11.25, 5.93, 0.48], [4.54, 8.2, 7.48], [1.95, 6.53, 3.77], [7.58, 9.46, 2.53], [9.2, 7.81, 7.37], [1.97, 11.47, 2.86], [10.26, 9.93, 5.48], [3.77, 9.6, 9.83], [3.95, 3.9, 1.01], [0.22, 7.55, 2.47], [8.05, 10.11, 6.77]], "Si": [[1.78, 6.04, 1.27], [0.07, 0.42, 8.85], [6.99, 0.77, 6.49], [0.78, 5.12, 4.93], [2.93, 7.5, 9.01], [3.16, 4.68, 8.28], [0.56, 9.05, 6.57], [6.9, 8.03, 7.43], [10.93, 8.24, 0.56], [7.61, 7.36, 11.2], [2.62, 2.51, 6.87], [10.24, 3.15, 1.05]], "W": [[2.96, 0.46, 8.71], [5.6, 4.25, 8.97], [1.29, 2.67, 9.2], [4.75, 0.19, 10.78], [3.96, 7.65, 4.79], [10.01, 4.03, 5.64], [1.5, 8.13, 11.08], [2.14, 7.02, 6.48], [3.68, 10.63, 4.07], [6.72, 6.92, 1.93], [5.31, 3.19, 6.28], [5.88, 1.56, 8.76], [3.65, 2.78, 10.31], [9.85, 2.39, 3.55], [8.58, 5.09, 0.44], [5.24, 8.86, 2.77], [2.93, 1.76, 4.41], [2.59, 8.41, 2.32], [6.09, 9.49, 11.43], [10.46, 2.56, 8.05], [4.18, 5.99, 2.45], [3.1, 9.81, 6.76], [0.6, 1.87, 2.16], [0.83, 4.48, 7.31], [1.1, 5.61, 9.91], [9.34, 7.03, 2.02], [7.75, 5.96, 9.06], [5.54, 7.43, 9.61], [5.97, 5.64, 4.35], [8.06, 3.07, 10.16], [8.11, 9.21, 9.41], [5.85, 10.5, 8.54], [5.82, 2.51, 0.02], [10.14, 9.3, 3.06], [10.67, 10.31, 10.48], [4.82, 3.38, 3.4], [5.14, 5.98, 6.93], [7.92, 3.13, 7.46], [5.58, 1.03, 4.15], [10.47, 4.19, 10.25], [10.04, 5.4, 7.96], [9.65, 1.07, 6.13], [11.18, 4.82, 2.78], [10.26, 9.97, 7.93], [8.48, 5.07, 3.48], [9.6, 0.32, 1.5], [1.31, 9.25, 4.33], [4.08, 7.76, 0.26], [3.73, 1.41, 1.67], [8.64, 0.48, 8.64], [2.19, 3.98, 2.91], [10.45, 1.43, 10.8], [4.32, 0.58, 6.57], [3.57, 10.35, 0.96], [1.37, 9.81, 8.89], [11.23, 0.02, 3.92], [3.54, 5.51, 10.77], [6.07, 11.34, 1.86], [0.6, 2.68, 5.04], [9.94, 7.21, 10.16], [6.02, 5.27, 11.39], [3.24, 4.7, 5.4], [7.8, 5.56, 6.27], [7.67, 0.28, 11.0], [7.51, 2.87, 4.8], [1.29, 3.58, 0.3], [8.8, 9.47, 0.51], [0.21, 7.4, 8.34]], "Zr": [[1.08, 0.13, 6.37], [7.67, 2.31, 1.88], [7.85, 7.99, 4.65], [10.7, 7.06, 5.14], [0.42, 10.4, 1.37], [8.24, 11.41, 4.1], [1.71, 0.5, 11.13], [5.83, 9.94, 5.55]]}}, "density": {"method": "The volume that VASP's r²SCAN gave after the learned potential's quench.", "known_error": "Against 31 measured amorphous metals it was 3% high on average, and its root-mean-square error in a change was 9%.", "g_per_cm3": 15.2}}